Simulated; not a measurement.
{"formula": "PuZrB4", "space_group": "P6/mmm", "property": "orbital make-up of the electronic states", "method": {"name": "r²SCAN, with Löwdin's projections of the states", "program": "our DFT code", "known_error": "In our tests on 61 crystals, our DFT code and VASP agreed within 0.05 eV on a centre and 1 point on a share nine times in ten, but another choice of orbitals often changes a share by 10 to 60% of itself, and typically moves a centre by 0.1 eV, or by 0.3 for an early metal's d and 0.7 for a metal's p."}, "notes": ["Our DFT code projects the states on free atoms' orbitals, made orthogonal by Löwdin's method, and our own script averages over energy, so counts and shares are approximate.", "A shell's centre is the mean energy of the middle 80% of its filled states, over all its element's atoms, and its marks are the means around their 10% and 90% points. Its count includes its share of the bonds, so a formally empty shell has one too.", "Energies are from the Fermi level, and states are counted down to −12 eV, or −17 for Pu 6d, Zr 4d and B 2p. A shell may have gaps between its marks, so its centre is a mean and needn't be a level. Weight in a distant band can pull a mark far out, and the centre too.", "In reality the 5f states of Pu are much changed by spin–orbit coupling and by correlation, which are left out, so their figures are only a rough guide.", "Densities of states are of both spins, and are converged to about 5%, except beside narrow peaks and in dips. Those at the Fermi level are averaged over about 0.1 eV, so beside a steep edge they take in its tail.", "The rest of the states lies in shells that aren't named, such as most elements' outer s, or in no orbital, as between the atoms. Most metals' empty p shells aren't projected on, so their neighbours' counts and shares take in part of that weight.", "The d shell of Pu is wide enough to take in part of the neighbours' states, so its weight in the filled states and at the Fermi level can be too high.", "The remaining notes are on the crystal's structure and ground state.", "A partly filled 5f shell has several states in r²SCAN, and a calculation can end in one that is up to 0.1 eV per atom above the lowest, with another gap and another ranking of the magnetic orders. In our tests, r²SCAN's volumes for metals with moments on plutonium ran from 6% too small to 10% too large.", "The ground state's moments on plutonium are the spins alone, without the orbital moments that spin–orbit coupling brings. The real moments on plutonium, and their order, may be quite different, and in many such metals they vanish.", "DFT can miss strong correlation in the 5f bands of plutonium, so the real states at the Fermi level may be quite different.", "r²SCAN can give a metal moments that are too large, or that the real one lacks, and can choose the wrong order."], "structure": {"cell": {"a": 3.174, "c": 7.627}, "sites": [["Pu", "1a", 0, 0, 0], ["Zr", "1b", 0, 0, 0.5], ["B", "4h", "1/3", "2/3", 0.2691]], "relaxed_in": "r²SCAN", "starting_structure": "a guess, made by putting other elements into another crystal's structure, and relaxing or resizing it with learned potentials"}, "values": {"filled_shells": {"Pu 6d": {"electrons_per_atom": 2.3, "centre_eV": -3.52, "lower_mark_eV": -9.6, "upper_mark_eV": -0.8}, "Pu 5f": {"electrons_per_atom": 5.1, "centre_eV": -1.31, "lower_mark_eV": -2.5, "upper_mark_eV": -0.5}, "Zr 4d": {"electrons_per_atom": 2.9, "centre_eV": -3.08, "lower_mark_eV": -8.3, "upper_mark_eV": -0.7}, "B 2p": {"electrons_per_atom": 2.4, "centre_eV": -3.67, "lower_mark_eV": -8.0, "upper_mark_eV": -1.2}}, "states_at_the_fermi_level_per_eV_per_atom": 0.3, "mean_states_per_eV_per_atom_in_ranges_from_the_fermi_level": {"−1.5 to 0 eV": 0.7, "−0.3 to 0 eV": 0.34, "0 to 0.3 eV": 0.3, "0 to 1.5 eV": 0.43}, "shares_at_the_fermi_level_percent": {"Pu 5f": 45, "Zr 4d": 19, "B 2p": 16, "Pu 6d": 15, "the rest": 4}, "states_at_the_fermi_level_per_eV_per_atom_of_its_element": {"Pu 6d": 0.28, "Pu 5f": 0.82, "Zr 4d": 0.34, "B 2p": 0.074}}, "ground_state": {"method": "r²SCAN", "program": "our DFT code", "energy_above_hull_meV_per_atom": 0, "magnetic_order": "antiferromagnetic"}, "notes_on_the_results": {"notes": ["Within 1.5 eV of the Fermi level the density of states, per eV and atom and averaged over about 0.1 eV, is highest (1.12) at −1.10 eV. It stays above half of that from −2.03 to −0.63 eV, which reaches beyond those 1.5 eV. Within 1.5 eV of the Fermi level it is lowest (0.26) at +1.00 eV."]}, "run_times": {"this_property": ["Our DFT code, r²SCAN single point with density of states (12 atoms, 11×11×11 k-mesh, 21×21×21 k-mesh for the density of states, spin-polarised): 3.3 min on 16 vCPUs (Intel Xeon)."]}}